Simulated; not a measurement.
{"formula": "La2FeCo", "space_group": "R3m", "property": "magnetic ground state among collinear orders", "method": {"name": "r²SCAN+rVV10", "program": "dft", "known_error": "On metals of V to Ni other than oxides and halides in our tests, it told rightly whether a magnet has a net moment or is an antiferromagnet in 82 of 96, made strong magnets' net moments 14% too large on average, and gave moments to 13 of 22 that have no magnetic order. Its competing phases and elements may have used any of our builds. Put on one zero, their energies agreed within 0.13 meV per atom in nine of ten, but about one magnetic run in fifty ended in another state."}, "notes": ["The moments are spins alone, and a site's is that within a sphere whose radius is about 0.4 of its atom's shortest bond.", "A label such as La1 counts that element's sites, in the structure's order.", "The polarisation is averaged over about 0.1 eV.", "Moments that are too large can reverse the polarisation's sign, as they do in iron.", "r²SCAN puts the magnetic metals Cr, Fe and Co too low in energy beside many of their compounds, so one that has been made can seem unstable, most of all where that element is among its competing phases.", "In our tests, without rVV10, r²SCAN made most magnetic metals' net moments too large, a few by over half. A weak moment can be several times too large, and even a large one may not be real."], "caution": "Some of these results are doubtful; see the notes after them.", "values": {"magnetic_order": "ferromagnetic", "kind_of_order_is_decided_in_this_method": true, "net_moment_μB_per_formula_unit": 3.35, "magnetisation_T": 0.38, "site_moments_μB": {"La1": -0.12, "La2": -0.1, "Fe": 2.42, "Co": 1.35}, "spin_polarisation_at_fermi_level_percent": 42, "list_of_orders": [{"order": "parallel spins", "energy_meV_per_magnetic_atom": 0}, {"order": "spins opposed in none of the Co–Fe pairs at 2.33 Å and half at 7.35 Å", "energy_meV_per_magnetic_atom": 10.0}, {"order": "spins opposed in none of the Co–Fe pairs at 2.33 Å and all at 7.35 Å", "energy_meV_per_magnetic_atom": 16.6}, {"order": "spins opposed in 1/3 of the Co–Fe pairs at 2.33 Å and none at 7.35 Å (1.0 μB on Co)", "energy_meV_per_magnetic_atom": 68}]}, "structure": {"cell": {"a": 4.04, "c": 21.995}, "sites": [["La", "3a", 0, 0, 0], ["La", "3a", 0, 0, 0.1761], ["Fe", "3a", 0, 0, 0.421], ["Co", "3a", 0, 0, 0.7546]], "relaxed_in": "r²SCAN+rVV10", "starting_structure": "a calculated one from the Alexandria database"}, "ground_state": {"method": "r²SCAN+rVV10", "program": "dft", "energy_above_hull_meV_per_atom": 179}, "notes_on_the_results": {"notes": ["By their coarse meshes of k-points, the list's energies can be several meV off.", "This is the lowest state found from 11 collinear starts. The list's distances and energies, per Fe or Co atom, are from rougher runs with fewer k-points, on the structure relaxed from parallel spins. With the two compared states relaxed and with the full k-points, the best other state of short period (spins opposed in none of the pairs at 2.33 Å and all at 7.35 Å) lies 14.0 meV per Fe or Co atom higher. An order that turns over less often, as with two layers up and two down, or unevenly, as with one spin in four, lies closer to parallel spins, at +8.6 meV per Fe or Co atom with the full k-points, but isn't counted as the best other state. The list leaves out further states, from +80 up."]}}